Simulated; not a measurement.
{"formula": "Ni3VSeS3", "space_group": "R3m", "property": "plasma frequency and Fermi velocity", "method": {"name": "r²SCAN", "program": "The DFT code and BoltzTraP2 26.3.1", "known_error": "In our tests on 28 metals, its plasma frequencies missed the measured ones by 13% in the median and were mostly too high, most of all in the magnets Fe and FeSn, at 1.7 and 2.6 times the measured."}, "notes": ["BoltzTraP2 interpolated the bands from 7788 irreducible k-points. The sums over the Fermi surface are at 300 K, without spin–orbit coupling. The plasma frequency is Drude's, unscreened. All electrons are taken to have one mean free path λ, which isn't calculated. Correlations that make electrons heavier are left out.", "These are the figures of the magnetic order that is given, and can change much with that order.", "The remaining notes are on the crystal's structure and ground state.", "Without a U, r²SCAN can turn an insulating sulfide or selenide with moments into a metal, as r²SCAN did GaV₄S₈ in our tests, though most such metals had no gap in HSE06 either.", "r²SCAN can give a metal moments that are too large, or that the real one lacks, and can choose the wrong order."], "values": {"plasma_frequency_eV": 1.32, "rms_fermi_velocity_1e5_m_per_s": 2.07, "resistivity_times_mean_free_path_1e-16_ohm_m2": 64.3, "lowest_plasma_frequency_eV": 1.27, "highest_plasma_frequency_eV": 1.4, "resistivity_times_mean_free_path_along_best_axis_1e-16_ohm_m2": 59.2, "resistivity_times_mean_free_path_along_worst_axis_1e-16_ohm_m2": 67.1, "spin_polarisation_of_current_percent": -66}, "structure": {"cell": {"a": 7.516, "c": 9.056}, "sites": [["Ni", "9b", 0.1628, 0.8372, 0], ["V", "3a", 0, 0, 0.1708], ["Se", "3a", 0, 0, 0.4281], ["S", "9b", 0.1748, 0.8252, 0.7542]], "relaxed_in": "r²SCAN", "starting_structure": "a calculated one from the Open Quantum Materials Database"}, "ground_state": {"method": "r²SCAN", "program": "dft", "energy_above_hull_meV_per_atom": 12, "magnetic_order": "ferromagnetic"}, "notes_on_the_results": {"notes": ["The plasma frequency is 1.27 eV in the ab plane and 1.40 along c, with a root mean square of 1.32.", "The resistivity times λ is 67.1 × 10⁻¹⁶ Ω m² in the ab plane and 59.2 along c, with a harmonic mean of 64.3.", "The mean plasma frequency is 0.54 eV for the majority spin and 1.20 eV for the minority spin, which add in squares. In these sums the two spins have 0.05 and 0.24 states per eV and atom, with root-mean-square velocities of 2.04 and 2.07 × 10⁵ m/s. With one relaxation time, the current's spin polarisation is 66%, in favour of the minority spin."]}, "run_times": {"this_property": ["r²SCAN single point with band energies, 25 runs (8 atoms, 864 k-points, spin-polarised): from 25 s (bands at 170 k-points) to 58 s (bands at 708 k-points) on 16 vCPUs (AMD EPYC), summing to 19 min.", "BoltzTraP2, band interpolation and Boltzmann transport, 5 runs (8 atoms, 9 bands): from 3 s (58 irreducible k-points) to 72 s (2,891 irreducible k-points) on 4 vCPUs (AMD EPYC), summing to 94 s.", "BoltzTraP2, band interpolation and Boltzmann transport (8 atoms, 9 bands, 7,788 irreducible k-points): 4.3 min on 32 vCPUs (AMD EPYC).", "Together these used 7.6 vCPU-hours."]}}